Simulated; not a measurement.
{"formula": "Co2NiCuN", "space_group": "P4/mmm", "property": "magnetocrystalline anisotropy and orbital moments", "method": {"name": "r²SCAN with spin–orbit coupling, in the projected form, by second variation, summed by tetrahedra, without the spins' canting", "program": "dft", "known_error": "On 20 ferromagnetic metals in our tests, given their measured structures and orders, it had the measured easy direction for 16 and the anisotropy constant within a factor of two for 10, but another order can reverse its sign. r²SCAN has no unique form for spins that can tilt. On 60 random magnets with small cells, in the DFT code but with smearing, older PAW data and coarser k-meshes, the spin–orbit part in its multicollinear form, which we trust less, differed from the projected form's by a median of 21%, and had the other sign for 6."}, "notes": ["The anisotropy is for 0 K, and includes the dipolar energy. We haven't tested the orbital moments against measurements.", "The remaining notes are on the crystal's structure and ground state.", "r²SCAN can give a metal moments that are too large, or that the real one lacks, and can choose the wrong order."], "values": {"anisotropy_constant_MJ_per_m3": -2.62, "anisotropy_energy_meV_per_magnetic_atom": -0.42, "easy_plane_at_right_angles_to": "c", "direction_is_clear_of_the_k_point_error": true, "field_that_turns_it_out_of_the_plane_T": 7.7, "spin_magnetisation_T": 0.85, "orbital_moments_μB": {"spins along c": {"Co": 0.023, "Ni": 0.024, "Cu": 0.003, "N": 0.005}, "spins along a": {"Co": 0.074, "Ni": 0.005, "Cu": 0.004, "N": 0.003}}}, "structure": {"cell": {"a": 3.714, "c": 3.735}, "sites": [["Co", "2e", 0, 0.5, 0.5], ["Ni", "1a", 0, 0, 0], ["Cu", "1c", 0.5, 0.5, 0], ["N", "1b", 0, 0, 0.5]], "relaxed_in": "r²SCAN", "starting_structure": "a calculated one from the Alexandria database"}, "ground_state": {"method": "r²SCAN", "program": "dft", "energy_above_hull_meV_per_atom": 68, "magnetic_order": "ferromagnetic"}, "notes_on_the_results": {"notes": ["Spin–orbit coupling is added to the collinear state by second variation. In r²SCAN the spin moments within atomic spheres are Co 1.61, Ni 0.36, N 0.13 μB. The magnetic atoms are taken to be those of Co.", "The spins lie in the plane at right angles to c. Along c they cost 0.42 meV per magnetic atom more, so K = −2.62 MJ/m³, to within about 0.08 from the k-points and how they are summed.", "In meV per magnetic atom, the energy along a less that along c is made of −0.374 from spin–orbit coupling in second variation with smearing, −0.026 from removing the smearing and −0.019 from the dipolar fields between the atoms (without a sample's shape). Half the change in each element's spin–orbit energy is Co −0.499, Ni +0.078, Cu +0.046, N +0.001. That splits what two elements cause together equally between them, and would add up to the first part if second order were exact.", "Orbital moments are means over a site's atoms, projected on orthogonalised (Löwdin) atomic orbitals, in second variation, and positive where parallel to the atom's spin.", "As a magnet it has no easy axis, and so no magnetic hardness.", "The dipolar part is summed over the spin density of the run without spin–orbit coupling. It leaves out each atom's field on itself, taking an atom to be all the points that lie nearest to it.", "In its projected form, r²SCAN sees the spin density only along the direction that is being tested, so a tilt of the spins away from that direction has no exchange field. Symmetry lets the spins cant when they lie along some of these directions. The projected form leaves out the energy of that canting, which can exceed the whole anisotropy, and reverse its sign.", "The finest k-mesh has 5,488 points. The directions' energies are summed on it by tetrahedra, which have no smearing but converge more slowly with the k-mesh. The density, the spin and orbital moments and the elements' shares have a Gaussian smearing of 0.1 eV. The PAW data and the cutoff, of 561 eV, are the defaults of the DFT code."]}, "run_times": {"this_property": ["r²SCAN single point (5 atoms, 686 k-points, spin-polarised): 30 s on 4 vCPUs (Intel Xeon).", "NumPy and SciPy, dipolar sum over the spin density: 6 s on 4 vCPUs (Intel Xeon).", "r²SCAN single point with force-theorem magnetic anisotropy, continued from the converged state (5 atoms, 686 k-points, 5,488-point k-mesh for the non-self-consistent bands, spin-polarised): 3.5 min on 4 vCPUs (Intel Xeon).", "Together these used 17 vCPU-minutes."]}}